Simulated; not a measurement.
{"formula": "RbN3", "space_group": "I4/mcm", "property": "elastic stiffness", "method": {"name": "r²SCAN, from the stresses under strains of about 1% with the atoms relaxed, at 0 K", "program": "dft", "known_error": "In our tests of r²SCAN on semiconductors and insulators without moments, the bulk modulus was typically 6% from the measured one (167 crystals), and the shear modulus 4%, mostly too high (57)."}, "notes": ["The constants are the independent ones, in Voigt's notation, with x along a and y in the plane of a and b.", "The first three moduli are a polycrystal's, as Hill's means of Reuss's and Voigt's bounds, and they give the sound speeds and the Debye temperature. The hydrostatic bulk modulus is a single crystal's, in the limit of zero pressure. The minimum conductivity is Cahill's estimate of what vibrations alone would carry in the same solid fully disordered, at high temperature, and isn't the crystal's.", "An elastically stable crystal can still have unstable vibrations.", "The remaining notes are on the crystal's structure and ground state.", "r²SCAN makes azides too stable beside N₂. So an azide can seem stable though the real one would release energy by giving off N₂.", "The gap in r²SCAN is typically 20 to 30% too narrow, by our tests."], "structure": {"cell": {"a": 6.314, "c": 7.481}, "sites": [["Rb", "4a", 0, 0, 0.25], ["N", "4d", 0, 0.5, 0], ["N", "8h", 0.1318, 0.6318, 0]], "relaxed_in": "r²SCAN", "starting_structure": "a measured one from the Crystallography Open Database"}, "values": {"bulk_modulus_GPa": 21.1, "shear_modulus_GPa": 10.4, "young_modulus_GPa": 26.8, "poisson_ratio": 0.29, "elastically_stable": true, "elastic_constants_GPa": {"C11": 38.6, "C12": 16.2, "C13": 13.1, "C33": 30.1, "C44": 8.8, "C66": 13.6}, "density_g_per_cm3": 2.84, "hydrostatic_bulk_modulus_GPa": 20.9, "bulk_modulus_bounds_GPa": [20.9, 21.3], "shear_modulus_bounds_GPa": [10.3, 10.6], "universal_anisotropy_index": 0.17, "bulk_over_shear_modulus": 2.03, "young_moduli_along_x_y_z_GPa": [29.5, 29.5, 23.8], "linear_compressibilities_along_x_y_z_per_TPa": [13.0, 13.0, 21.9], "longitudinal_sound_speed_km_per_s": 3.51, "transverse_sound_speed_km_per_s": 1.92, "mean_sound_speed_km_per_s": 2.14, "debye_temperature_K": 240, "minimum_lattice_thermal_conductivity_W_per_m_K": 0.58}, "measured": ["Measured: bulk modulus 18.4 GPa (295 K, in-situ high-pressure X-ray diffraction).", "Measured: bulk modulus 24 GPa.", "Measured: density 2.787 g/cm³ (tetragonal F5_2).", "Measured: density 2.79 g/cm³ (tetragonal, 298 K)."], "ground_state": {"method": "r²SCAN", "program": "dft", "energy_above_hull_meV_per_atom": 0, "magnetic_order": "none"}, "run_times": {"this_property": ["r²SCAN relaxation in a fixed cell for the elastic constants, 4 runs (8 atoms, 5×5×5 k-mesh): from 9 s (3 steps) to 14 s (4 steps) on 4 vCPUs (Intel Xeon 6975P-C), summing to 44 s."]}}